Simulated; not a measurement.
{"formula": "SrCo2Si2", "space_group": "I4/mmm", "property": "dilute substitutional solute", "of": {"solute": "P"}, "method": {"name": "r²SCAN supercell, relaxed in a fixed cell and corrected for its strain", "program": "dft", "known_error": "In pure non-magnetic metals, plain r²SCAN missed 22 measured heats of solution by 0.13 eV on average and up to 0.5, 32 changes of volume by 0.6 Å³ and up to 3.8, with transition metals' the worst, and 18 bindings with a vacancy by 0.07 eV and up to 0.2, and all three heats at saturation were 0.3 to 0.7 eV too high; no compound was checked."}, "notes": ["One atom of P took the place of one of Si or Co or Sr in a supercell of 60 atoms that repeats every 10.8 Å, and the atoms were relaxed in the fixed cell. Each of three unlike sites was calculated."], "values": {"replaces": "Si", "heat_of_solution_from_its_element_eV": -1.95, "chemical_potential_of_the_replaced_atom_for_that_heat_from_its_element_eV": -1.01, "heat_of_solution_at_saturation_eV": 0.71, "change_of_volume_Å3_per_solute_atom": -2.1}, "structure": {"cell": {"a": 3.906, "c": 10.832}, "sites": [["Sr", "2a", 0, 0, 0], ["Co", "4d", 0, 0.5, 0.25], ["Si", "4e", 0, 0, 0.3516]], "relaxed_in": "r²SCAN", "starting_structure": "a calculated one from the Materials Project"}, "ground_state": {"method": "r²SCAN", "program": "dft", "energy_above_hull_meV_per_atom": 0, "magnetic_order": "none"}, "notes_on_the_results": {"notes": ["Its heat of solution on Si is −1.95 eV, counted from black P (space group Cmce; measured enthalpies usually start from red P or else from white P, which lies higher), so dissolving it gives off heat. That is for the growth of the host that favours the solute most, with a chemical potential, counted from the element at 0 K, of −1.01 eV for Si, in equilibrium with elemental Co and solid SrCoSi (structure by analogy). The heat would be 0.95 eV on Co and 2.40 eV on Sr, in the growth that favours each. So those differences needn't be site preferences. The P prefers the site of Si to that of Co by 3.12 eV where the host is grown poorest in Si, the site of Si to that of Co by 2.62 eV where it is poorest in Co, and the site of Si to that of Co by 3.07 eV where it is poorest in Sr. At saturation the heat on Si is 0.71 eV, with chemical potentials, counted from the elements at 0 K, of −2.61 eV for P and −0.96 eV for Si, in equilibrium with elemental Co, solid CoSi from the Materials Project and solid Sr₃P₂ from the Materials Project. The higher the heat at saturation, the less dissolves.", "With the P on Si, relaxing moves the nearest atoms: 4 Co by 0.03 Å inwards. The P ends 0.04 Å off the site, and as nearest neighbours has 4 Co at 2.19 Å. By the cell's stress and the host's bulk modulus, each atom of P would shrink the crystal by 2.1 Å³, or 13% of a mean atom's volume. This state has no moments, and no run started with one on the solute.", "On Co the P would change the volume by +6.6 Å³, ends 0.59 Å off the site, and has 4 Si at 2.22 to 2.44 Å and 2 Co at 2.31 Å. On Sr it would change the volume by −9.2 Å³, ends 1.22 Å off the site, and has 4 Co at 2.36 Å and 5 Si at 2.65 to 2.80 Å.", "No site between the atoms was calculated. Each cell was relaxed again after the P had been pushed 0.3 Å off its place, so that no symmetry could hold it. That lowered the cell's energy by 0.34 eV for the lone P on Co and 1.74 eV for the lone P on Sr, and the results above are for those forms. A lower form may still have been missed. Zero-point motion and the entropy of vibrations are left out."]}, "run_times": {"this_property": ["Choice of a supercell: 2 s on 16 vCPUs (AMD EPYC).", "r²SCAN single point, 3 runs (5 atoms, 1,728 k-points): 6 to 13 s each on 4 vCPUs (AMD EPYC), summing to 29 s.", "r²SCAN single point, 10 runs (60 atoms): from 32 s (16 k-points, spin-polarised) to 7.0 min (144 k-points) on 16 vCPUs (AMD EPYC), summing to 23 min.", "r²SCAN relaxation in a fixed cell, 11 runs (60 atoms, 16 k-points): from 19 s (4 steps) to 1.9 min (11 steps) on 16 vCPUs (AMD EPYC), summing to 8.1 min.", "Together these used 8.3 vCPU-hours.", "Its runs, timed or not, include those on the perfect crystal, but not any shared ones behind its elements' energies and its competing phases."]}}